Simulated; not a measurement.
{"formula": "Pd4Pt7Sb", "space_group": "C2/m", "property": "relaxed structure and formation energy", "method": {"name": "r²SCAN", "program": "dft", "known_error": "On alloys and other crystals with few anions or none in our tests, it missed measured formation enthalpies by 0.05 eV per atom and volumes by 1.5% on average. Its competing phases and elements may have used any of our builds. Put on one zero, their energies agreed within 0.13 meV per atom in nine of ten, but about one magnetic run in fifty ended in another state."}, "notes": ["A learned potential took the relaxation's first steps, and DFT finished it. No distortion of lower symmetry was looked for, except any that an order of spins or orbitals brings, so the crystal may be unstable against one.", "The values with spin–orbit coupling rest on a further run, with no atom moved and the spins started along c. All the others leave it out.", "The hull is built from a list of measured and predicted phases of these elements, in the same method. Most of those were relaxed by a learned potential and then loosely by DFT, which in a few left the potential's cell as it was.", "In our tests the cohesive energies of 22 transition metals missed by 0.4 eV per atom on average, and a compound carries its elements' errors in proportion.", "The states at the Fermi level are averaged over about 0.1 eV.", "A label such as Pd1 counts that element's sites, in the structure's order.", "The formation energy is relative to fcc Pd (ferromagnetic in r²SCAN, unlike the real metal; the moments lower that metal by about 10 meV per Pd atom), fcc Pt and rhombohedral Sb.", "Our list of phases has no other structure of this formula, so none was compared."], "caution": "Some of these results are doubtful; see the notes after them.", "values": {"formation_energy_eV_per_atom": -0.105, "energy_above_hull_meV_per_atom": 47, "cohesive_energy_eV_per_atom": 5.0, "band_gap_eV": 0.0, "states_at_fermi_level_per_eV_per_atom": 1.16, "unenhanced_sommerfeld_coefficient_mJ_per_K2_per_mol_of_atoms": 2.74, "density_g_per_cm3": 17.06, "volume_Å3_per_atom": 15.51, "magnetic_order": "antiferromagnetic", "kind_of_order_is_decided_in_this_method": false, "net_moment_μB_per_formula_unit": 0.0, "formation_energy_with_spin_orbit_eV_per_atom": -0.099, "band_gap_with_spin_orbit_eV": 0.0, "states_at_fermi_level_with_spin_orbit_per_eV_per_atom": 1.18, "dimensions_of_bonding": 3, "is_polar": false, "nearest_neighbours_Å": {"Pd–Pd": 2.75, "Pt–Pt": 2.75, "Pt–Sb": 2.8}, "neighbours": {"Pd1": "1 Pd at 2.75 Å, 9 Pt (1 at 2.78, 7 at 2.81 and 1 at 2.84 Å) and 2 Sb at 2.83 Å [cuboctahedron]", "Pd2": "3 Pd (1 at 2.75 and 2 at 2.79 Å) and 9 Pt at 2.75 to 2.83 Å [cuboctahedron]", "Pt1": "6 Pt (4 at 2.75 and 2 at 2.78 Å) and 6 Pd (2 at 2.77 and 4 at 2.83 Å) [cuboctahedron]", "Pt2": "6 Pt (1 at 2.78, 2 at 2.80 and 3 at 2.81 Å), 5 Pd (3 at 2.78 and 2 at 2.81 Å) and 1 Sb at 2.80 Å [cuboctahedron]", "Pt3": "5 Pt (2 at 2.80, 1 at 2.81 and 2 at 2.85 Å), 4 Pd (3 at 2.81 and 1 at 2.84 Å) and 3 Sb (2 at 2.81 and 1 at 2.82 Å) [cuboctahedron]", "Pt4": "6 Pt (2 at 2.75 and 4 at 2.81 Å) and 6 Pd at 2.75 to 2.81 Å [cuboctahedron]", "Sb": "8 Pt (2 at 2.80, 4 at 2.81 and 2 at 2.82 Å) and 4 Pd at 2.83 Å [cuboctahedron]"}, "shortest_distances_of_other_pairs_Å": {"Sb–Sb": 3.99}, "lowest_mixture_of_other_formulas": [{"formula": "PdPt3", "space_group": "Cmmm", "share_of_atoms": 0.381, "formation_energy_eV_per_atom": -0.03, "structure_is_from": "Alexandria"}, {"formula": "Pd20Sb7", "space_group": "R-3", "share_of_atoms": 0.321, "formation_energy_eV_per_atom": -0.439, "structure_is_from": "the Materials Project"}, {"formula": "Pt", "share_of_atoms": 0.298}], "energy_above_that_mixture_meV_per_atom": 47}, "structure": {"cell": {"a": 8.843, "b": 3.988, "c": 11.159, "beta": 108.9}, "sites": [["Pd", "4i", 0.3281, 0, 0.3296], ["Pd", "4i", 0.3307, 0, 0.0837], ["Pt", "2a", 0, 0, 0], ["Pt", "4i", 0.0041, 0, 0.7521], ["Pt", "4i", 0.3366, 0, 0.586], ["Pt", "4i", 0.3402, 0, 0.8385], ["Sb", "2c", 0, 0, 0.5]], "relaxed_in": "r²SCAN", "before_relaxation": {"source": "a calculated one from the Alexandria database", "space_group": "C2/m", "cell": {"a": 8.917, "b": 4.01, "c": 11.278, "beta": 108.83}, "sites": [["Pd", "4i", 0.3294, 0, 0.3293], ["Pd", "4i", 0.3314, 0, 0.0838], ["Pt", "2a", 0, 0, 0], ["Pt", "4i", 0.0027, 0, 0.7521], ["Pt", "4i", 0.3359, 0, 0.5861], ["Pt", "4i", 0.3393, 0, 0.8383], ["Sb", "2c", 0, 0, 0.5]]}}, "notes_on_the_results": {"notes": ["The magnetic order is undecided, since the lowest states are too close to rank with confidence. DFT often gives a metal weak moments that the real one lacks, so this one's may not be real.", "The moments vanish in a run with spin–orbit coupling, so the magnetic order that is given may exist only without it."]}, "run_times": {"relaxation_and_ground_state": ["The learned potential PET-MAD, first guess at the structure, which DFT may not use (12 atoms): 12 s on 4 vCPUs (AMD EPYC).", "r²SCAN single point, 2 runs (12 atoms): 20 s (189 k-points, light settings) and 36 s (54 k-points, spin-polarised) on 4 vCPUs (Intel Xeon).", "r²SCAN single point, 32 runs: from 14 s (12 atoms, 240 k-points, spin-polarised, light settings) to 2.1 min (24 atoms, 392 k-points, spin-polarised) on 16 vCPUs, summing to 22 min.", "r²SCAN relaxation, 6 runs (5 steps): from 44 s (12 atoms, 784 k-points) to 3.3 min (24 atoms, 392 k-points, spin-polarised) on 16 vCPUs (Intel Xeon), summing to 11 min.", "r²SCAN single point with band energies (24 atoms, 392 k-points, bands at 177 k-points, spin-polarised): 4.6 min on 16 vCPUs (Intel Xeon).", "r²SCAN single point with density of states (24 atoms, 60 k-points, 480-point k-mesh for the density of states, spin-polarised): 1.8 min on 16 vCPUs (Intel Xeon).", "r²SCAN+SOC single point with density of states, 2 runs (24 atoms, 60 k-points, 480-point k-mesh for the density of states): 6.8 to 8.3 min each on 16 vCPUs (Intel Xeon).", "r²SCAN+SOC single point with density of states (24 atoms, 60 k-points, 480-point k-mesh for the density of states): 53 min on 32 vCPUs (Intel Xeon).", "Together these used 43 vCPU-hours."]}}